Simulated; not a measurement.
{"formula": "Cs2NaInF6", "space_group": "Fm-3m", "property": "Seebeck coefficient against doping and temperature", "of": {"carriers": "electrons"}, "method": {"name": "Boltzmann equation at a constant relaxation time, on HSE06's bands with spin–orbit coupling, as our own script fitted them to its levels and r²SCAN's", "program": "The DFT code and BoltzTraP2 26.3.1", "known_error": "In our only tests with gaps over 1 eV in r²SCAN, on three oxides and TiCoSb, whose gaps reach 2.2 eV, it fell short of all 14 measured coefficients, typically by a third."}, "notes": ["BoltzTraP2 interpolated the bands from 36 k-points that symmetry leaves distinct, and misses further points near the edges by about 2 meV.", "Each mass is that of one parabolic band with as many electrons and the same conductivity or Seebeck coefficient.", "While one sign of carrier conducts, the coefficient depends on how the relaxation time changes with energy, and not on its length. The second set of values has scattering in proportion to the density of states, which in doped crystals missed measurements by more, nearly always falling short, and sometimes had the wrong sign.", "The highest power factor is sought among the dopings of 10¹⁷ to 10²¹ per cm³ that give the coefficient the carriers' own sign, and leave the Fermi level within 0.5 eV of the gap.", "Doping only moves the Fermi level in the static crystal's bands, which is crude at 10²¹ per cm³. Phonon drag and polarons are left out, and whether the crystal can be so doped or so heated isn't calculated.", "The remaining notes are on the crystal's structure and ground state.", "The gap of a halide in r²SCAN is typically 25 to 35% too narrow, by our tests."], "caution": "Some of these results are doubtful; see the notes after them.", "structure": {"cell": {"a": 8.885}, "sites": [["Cs", "8c", 0.25, 0.25, 0.25], ["Na", "4a", 0, 0, 0], ["In", "4b", 0.5, 0.5, 0.5], ["F", "24e", 0.2644, 0, 0]], "relaxed_in": "r²SCAN", "starting_structure": "a measured one from the Crystallography Open Database"}, "values": {"net_doping_per_cm3": [1e+18, 1e+19, 1e+20, 1e+21], "seebeck_coefficient_microvolt_per_K": {"300 K": [-414, -223, -74, null], "600 K": [-505, -309, -132, null], "900 K": [-558, -361, -176, null]}, "seebeck_coefficient_with_scattering_by_density_of_states_microvolt_per_K": {"300 K": [-364, -178, -48, null], "600 K": [-455, -261, -93, null], "900 K": [-507, -310, -130, null]}, "conductivity_over_relaxation_time_1e18_per_ohm_m_s": {"300 K": [0.051, 0.51, 4.9, null], "600 K": [0.049, 0.49, 4.7, null], "900 K": [0.048, 0.47, 4.6, null]}, "fermi_level_above_the_conduction_band_bottom_eV": {"300 K": [-0.06, 0.01, 0.14, null], "600 K": [-0.17, -0.05, 0.12, null], "900 K": [-0.31, -0.13, 0.09, null]}, "conductivity_mass_in_electron_masses": {"300 K": [0.55, 0.55, 0.58, null], "600 K": [0.57, 0.57, 0.59, null], "900 K": [0.59, 0.59, 0.61, null]}, "seebeck_mass_in_electron_masses": {"300 K": [0.54, 0.54, 0.55, null], "600 K": [0.55, 0.55, 0.55, null], "900 K": [0.55, 0.55, 0.56, null]}, "highest_power_factor_over_relaxation_time_1e10_W_per_m_K2_s": {"300 K": 3.0, "600 K": 8.3, "900 K": 15}, "doping_at_that_power_factor_per_cm3": {"300 K": 4e+19, "600 K": 1e+20, "900 K": 2e+20}, "seebeck_coefficient_at_that_power_factor_microvolt_per_K": {"300 K": -131, "600 K": -135, "900 K": -138}, "gap_of_these_bands_eV": 7.78}, "ground_state": {"method": "r²SCAN", "program": "dft", "energy_above_hull_meV_per_atom": 0, "magnetic_order": "none"}, "notes_on_the_results": {"notes": ["The bands are r²SCAN's, corrected by a fit to HSE06's own levels at 36 k-points. Near the edges the fit misses a point that is left out of it by about 12 meV, on average.", "The bands have a gap of 7.78 eV, against a gap of 6.48 eV in r²SCAN with spin–orbit coupling.", "Within 0.3 eV of their bottom, the conduction bands have minima at Γ (one valley). Near the valence band's top the fit misses one of HSE06's own levels by 39 meV.", "A null Seebeck coefficient at one doping is where the Fermi level would lie over 0.5 eV beyond the gap, which wasn't calculated."]}, "run_times": {"this_property": ["r²SCAN+SOC single point with band energies, 2 runs (10 atoms, 4×4×4 k-mesh): 6 s (bands at 16 k-points) and 11 s (bands at 42 k-points) on 16 vCPUs (AMD EPYC).", "r²SCAN+SOC single point with band energies, 3 runs (10 atoms, 4×4×4 k-mesh): from 10 s (bands at 4 k-points) to 13 s (bands at 7 k-points) on 4 vCPUs (AMD EPYC), summing to 33 s.", "Gaussian-process model of a hybrid's correction to the bands, 4 runs: 1 s each on 4 vCPUs (Intel Xeon), summing to 4 s.", "HSE06+SOC single point with band energies, 3 runs (10 atoms, 3×3×3 k-mesh, light settings): from 29 s (bands at 3 k-points) to 52 s (bands at 23 k-points) on 16 vCPUs (AMD EPYC), summing to 1.9 min.", "BoltzTraP2, band interpolation and Boltzmann transport (10 atoms, 15 bands, 36 irreducible k-points): 8 s on 4 vCPUs (Intel Xeon).", "BoltzTraP2, band interpolation and search for valleys (10 atoms, 15 bands, 36 irreducible k-points): 3 s on 4 vCPUs (Intel Xeon).", "Together these used 37 vCPU-minutes."]}}